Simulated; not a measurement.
{"title": "On GaF₃(01-12) with one added GaF₃ unit, one Ga atom takes 1 I in exchange for the surface's halide", "sort": "ligand exchange", "process": "A model of a step in thermal atomic layer etching. Materials and reagents are varied systematically, so this pair needn't be a known or workable etch.", "surface": "GaF₃(01-12) with one added GaF₃ unit. The reacting atom is the added Ga. It starts with 6 F as neighbours, of which 1 F is terminal.", "notation": "Each energy is that of its equation's right side less the left, so it's negative where energy is released. What isn't in square brackets is a gas.", "series": [{"series": "On fluorides and fluorinated surfaces, a metal atom takes 1 I in exchange for the surface's halide", "what_changes": "the surface", "here": "GaF₃(01-12) with one added GaF₃ unit"}, {"series": "On surfaces of GaF₃, a metal atom takes 1 I in exchange for the surface's halide", "what_changes": "the face or the site", "here": "GaF₃(01-12) with one added GaF₃ unit"}, {"series": "On GaF₃(01-12) with one added GaF₃ unit, one Ga atom takes 1 of an anionic ligand in exchange for the surface's halide", "what_changes": "the ligand", "here": "I"}, {"series": "On GaF₃(01-12) with one added GaF₃ unit, one Ga atom takes one I after another", "what_changes": "their number", "here": 1}], "method": {"slab": "The slab was cut from the crystal, at r²SCAN+rVV10's lattice, as a stoichiometric and nonpolar one whose ending the learned potential PET-MAD chose. Both its sides were relaxed in r²SCAN+rVV10 before its lowest atoms were held. One formula unit was then put on top, in the lowest place that the potential found, as a model of a rough surface. For this record DFT relaxed all but the 56 held atoms of the slab's 196 (Ga₄₉F₁₄₇), in a periodic cell of 14.21 by 14.21 Å at 86° (2.01 nm²) that is 32.5 Å high.", "dft": "Plane-wave PAW DFT in our DFT code, with a cutoff of 570 eV (around which the plane waves fade out), the Γ point alone, Gaussian smearing of 0.02 eV and a dipole correction. Each gas is one molecule in a box, at the same cutoff. Structures were converged on r²SCAN+rVV10's own forces, to 0.03 eV/Å unless a doubt says otherwise, by our optimiser, in which a learned potential only chooses the next point. Each energy is then a single point with a search for lower electronic states, magnetic ones included. The values in HSE06-D3(BJ), rev-vdW-DF2, RPBE and ωB97M-V are such single points on r²SCAN+rVV10's structures, and not those methods' own minima or saddles. RPBE has no dispersion term, so can put a state that dispersion binds, as it does a large adsorbed molecule, far too high.", "search": "Each changed surface was searched with the potential PET-MAD-S 1.6, learned from r²SCAN without spin, with D3(BJ) added, in 144 to 480 relaxations from random starts, short hot dynamics, ligands placed anew and hops of anions. Only forms in which every ligand is whole and bonded to the reacting atom, and no other metal atom has moved by over 1.6 Å, were counted. Those counts include a deeper search, from new starts and with more moves of anions, for the surface without its Ga atom and 3 F. The vacancy was also searched without the limit on moves, which gained 0.1 eV at most. Molecules' shapes and spins were searched with the learned potential OrbMol-v2. DFT relaxed the lowest one or few of each, and its own lowest is given. A lower form may exist.", "crystal": "The bulk crystal is GaF₃ in the space group R-3c, relaxed in r²SCAN+rVV10, with a 5×5×5 mesh of k-points."}, "known_errors": ["This sort missed our check against the temperatures at which chlorosilanes and TiCl₄ begin to etch fluoride powders, which tests only an order. Over 17 cases, the energy of an atom's whole removal from one flat face in r²SCAN+rVV10 put 28 of 38 like pairs (74%) in the measured order, where the mark was 75% and chance gives 50%. Those cases rest on seven slabs, and no other ligand or sort of surface was tested.", "A search with twice the effort and another seed led DFT to a form of one of the changed surfaces over 0.1 eV lower in 11 of 46 repeated cases (by up to 1.33 eV). Those repeats were made without any deeper search. On halides, slabs with 1.5 to 2.1 times the atoms changed 12 cases' energies by 0.076 eV on average (2.1% of their mean size), and by at most 0.22. VASP, on the same structures and where it found the same total moments, changed 26 cases' energies by 0.035 eV on average (1.3% of their mean size), and by at most 0.18. A finer k-mesh changed 24 cases' energies by 0.007 eV on average (0.2% of their mean size), and by at most 0.08.", "With two or more ligands on the atom, one search alone can miss a far lower form. ", "Molecules and crystals passed our check of the changes between like cases, against measured or tabulated enthalpies, which include the vibrations that these energies lack. r²SCAN+rVV10's mean errors, with their shares of the enthalpies' mean size, were 0.17 eV (5%) for 19 sublimations of halides, 0.10 eV (9%) for 13 gaseous dimers and adducts, 0.31 eV (33%) for 9 gas reactions that each exchange two to four F for Cl (half of it from InF₃ alone) and 0.33 eV (35%) for 4 reactions that form gaseous acetylacetonates. In the first two groups its values mostly lie above the enthalpies. On r²SCAN+rVV10's structures the four shares were 4, 8, 50 and 52% in HSE06-D3(BJ); 11, 10, 39 and 46% in rev-vdW-DF2; 43, 42, 41 and 53% in RPBE; 4, 5, 35 and 24% in ωB97M-V.", "Energies are electronic ones, extrapolated to no smearing, with no zero-point, thermal or entropy terms and no spin–orbit coupling. They hold for this slab and coverage, and the slab's size wasn't varied for this case.", "These are differences between minima. No barrier was calculated, nor any decomposition of the ligands, and each gas is the one written molecule, though some would condense or form larger ones."], "values": [{"quantity": "energy to take up the last ligand from its acid", "definition": "[the starting surface] + HI → [the surface with 1 I on its Ga atom and 1 F fewer] + HF", "eV": {"r²SCAN+rVV10": -0.48, "HSE06-D3(BJ)": -0.65, "rev-vdW-DF2": -0.55, "RPBE": -0.53, "ωB97M-V": -0.54}, "agreement": "The 4 methods with dispersion agree on the sign, and span 0.17 eV, or 35% of r²SCAN+rVV10's value. RPBE, without dispersion, has the same sign as r²SCAN+rVV10."}, {"quantity": "energy for the atom to leave with its ligands", "definition": "[the surface with 1 I on its Ga atom and 1 F fewer] → [the surface without its Ga atom and 3 F] + GaF₂I", "eV": {"r²SCAN+rVV10": 2.83, "HSE06-D3(BJ)": 2.42, "rev-vdW-DF2": 2.07, "RPBE": 0.84, "ωB97M-V": 2.7}, "agreement": "The 4 methods with dispersion agree on the sign, and span 0.76 eV, or 27% of r²SCAN+rVV10's value. RPBE, without dispersion, has the same sign as r²SCAN+rVV10."}, {"quantity": "energy for the atom to leave as its plain halide", "definition": "[the starting surface] → [the surface without its Ga atom and 3 F] + GaF₃", "eV": {"r²SCAN+rVV10": 3.0, "HSE06-D3(BJ)": 2.49, "rev-vdW-DF2": 2.16, "RPBE": 0.95, "ωB97M-V": 2.8}, "agreement": "The 4 methods with dispersion agree on the sign, and span 0.84 eV, or 28% of r²SCAN+rVV10's value. RPBE, without dispersion, has the same sign as r²SCAN+rVV10."}, {"quantity": "energy of the whole removal from this site", "definition": "[the starting surface] + HI → [the surface without its Ga atom and 3 F] + GaF₂I + HF", "eV": {"r²SCAN+rVV10": 2.35, "HSE06-D3(BJ)": 1.77, "rev-vdW-DF2": 1.52, "RPBE": 0.31, "ωB97M-V": 2.16}, "agreement": "The 4 methods with dispersion agree on the sign, and span 0.83 eV, or 35% of r²SCAN+rVV10's value. RPBE, without dispersion, has the same sign as r²SCAN+rVV10."}, {"quantity": "energy of the whole removal from the bulk crystal", "definition": "[one Ga atom's share of the bulk crystal] + HI → GaF₂I + HF", "eV": {"r²SCAN+rVV10": 2.28, "HSE06-D3(BJ)": 1.81, "rev-vdW-DF2": 1.58, "RPBE": 0.5, "ωB97M-V": 2.11}, "agreement": "The 4 methods with dispersion agree on the sign, and span 0.70 eV, or 31% of r²SCAN+rVV10's value. RPBE, without dispersion, has the same sign as r²SCAN+rVV10."}, {"quantity": "dimerisation energy of the product", "definition": "2 GaF₂I → (GaF₂I)₂", "eV": {"r²SCAN+rVV10": -1.79, "HSE06-D3(BJ)": -1.61, "rev-vdW-DF2": -1.43, "RPBE": -1.05, "ωB97M-V": -1.7}, "agreement": "The 4 methods with dispersion agree on the sign, and span 0.36 eV, or 20% of r²SCAN+rVV10's value. RPBE, without dispersion, has the same sign as r²SCAN+rVV10."}, {"quantity": "energy to take up the last ligand from another reagent", "definition": "[the starting surface] + SiI₄ → [the surface with 1 I on its Ga atom and 1 F fewer] + SiFI₃", "eV": {"r²SCAN+rVV10": -1.05, "HSE06-D3(BJ)": -1.03, "rev-vdW-DF2": -1.05, "RPBE": -1.02, "ωB97M-V": -1.12}, "agreement": "The 4 methods with dispersion agree on the sign, and span 0.09 eV, or 9% of r²SCAN+rVV10's value. RPBE, without dispersion, has the same sign as r²SCAN+rVV10."}, {"quantity": "energy of the whole removal from this site by that reagent", "definition": "[the starting surface] + SiI₄ → [the surface without its Ga atom and 3 F] + GaF₂I + SiFI₃", "eV": {"r²SCAN+rVV10": 1.78, "HSE06-D3(BJ)": 1.39, "rev-vdW-DF2": 1.02, "RPBE": -0.18, "ωB97M-V": 1.58}, "agreement": "The 4 methods with dispersion agree on the sign, and span 0.76 eV, or 43% of r²SCAN+rVV10's value. RPBE, without dispersion, has the opposite sign to r²SCAN+rVV10."}], "states": {"about": "All of these are r²SCAN+rVV10's, unless a key names another method. An atom's number is its place in the cell, and a bonded neighbour is any atom within about 1.3 times the sum of the covalent radii. A slab's gap and edges are those of the whole thin slab at its k-points, surface states and underside included, so they aren't the material's own. Where a molecule has no bound empty level, its LUMO is a state of its box. The dipole is the whole cell's, and is positive where its positive end is on top. Numbers differ from state to state. Positions are those of the reacting atom, its ligands and their bonded neighbours, or of the atoms around a vacancy, with the vacuum along +z.", "each": [{"state": "the starting surface", "formula": "Ga₄₉F₁₄₇", "bonded_neighbours_Å": {"Ga193": "F195 1.72, F194 1.91, F196 1.93, F177 1.97, F184 1.98, F172 2.29"}, "bonds_that_tie_it_to_the_surface_Å": {"Ga193": [1.91, 1.93, 1.97, 1.98, 2.29]}, "bader_charges_e": {"Ga193": 2.18}, "gap_eV": {"r²SCAN+rVV10": 4.47, "HSE06-D3(BJ)": 6.02}, "band_edges_from_the_vacuum_eV": {"r²SCAN+rVV10": {"highest_filled": -10.18, "lowest_empty": -5.71}, "HSE06-D3(BJ)": {"highest_filled": -11.37, "lowest_empty": -5.35}}, "dipole_e_Å": 0.08, "positions_Å": "F172 0.56 9.53 14.96; F177 -1.67 8.30 16.71; F184 1.10 10.98 16.79; Ga193 -0.15 9.48 17.13; F194 -1.40 10.79 16.54; F195 -0.20 9.50 18.85; F196 1.08 8.05 16.71"}, {"state": "the surface with 1 I on its Ga atom and 1 F fewer", "formula": "Ga₄₉IF₁₄₆", "other_starts_relaxed_by_dft_lie_higher_by_eV": [0.12, 0.22, 0.22], "bonded_neighbours_Å": {"Ga193": "F194 1.93, F195 1.95, F177 2.01, F184 2.01, I196 2.43"}, "bonds_that_tie_it_to_the_surface_Å": {"Ga193": [1.93, 1.95, 2.01, 2.01]}, "ligands'_bonds_to_metal_atoms_Å": ["I: I196–Ga193 2.43"], "rise_from_its_starting_place_Å": 0.12, "bader_charges_e": {"Ga193": 1.83, "I196": -0.3}, "gap_eV": {"r²SCAN+rVV10": 2.33, "HSE06-D3(BJ)": 3.15}, "band_edges_from_the_vacuum_eV": {"r²SCAN+rVV10": {"highest_filled": -7.63, "lowest_empty": -5.31}, "HSE06-D3(BJ)": {"highest_filled": -8.1, "lowest_empty": -4.94}}, "dipole_e_Å": 0.53, "positions_Å": "F177 -1.70 8.30 16.72; F184 1.09 10.97 16.79; Ga193 -0.17 9.48 17.25; F194 -1.40 10.78 16.54; F195 1.05 8.07 16.70; I196 -0.21 9.49 19.69"}, {"state": "HI", "formula": "HI", "bonded_neighbours_Å": {"H1": "I2 1.61"}, "bader_charges_e": {"H1": -0.06, "I2": 0.06}}, {"state": "HF", "formula": "HF", "bonded_neighbours_Å": {"H1": "F2 0.92"}, "bader_charges_e": {"H1": 0.72, "F2": -0.72}}, {"state": "the surface without its Ga atom and 3 F", "formula": "Ga₄₈F₁₄₄", "other_starts_relaxed_by_dft_lie_higher_by_eV": [0.28, 0.46], "bonded_neighbours_Å": {"F172": "Ga44 1.84, Ga48 1.94", "F184": "Ga48 1.74", "F177": "Ga15 1.74", "Ga44": "F173 1.83, F96 1.84, F172 1.84, F171 1.85, F175 1.85", "Ga29": "F78 1.83, F135 1.84, F116 1.84, F77 1.85, F97 1.85"}, "gap_eV": {"r²SCAN+rVV10": 4.49, "HSE06-D3(BJ)": 6.03}, "dipole_e_Å": 0.01, "positions_Å": "Ga29 -2.14 11.32 14.68; Ga44 1.17 7.77 14.68; F172 1.01 9.45 15.44; F177 -2.69 8.33 16.70; F184 1.10 11.87 16.70"}, {"state": "GaF₂I", "formula": "GaIF₂", "bonded_neighbours_Å": {"Ga1": "F3 1.73, F2 1.73, I4 2.42"}, "bader_charges_e": {"Ga1": 1.7, "F2": -0.7, "F3": -0.7, "I4": -0.3}, "homo_lumo_gap_eV": {"r²SCAN+rVV10": 4.73, "HSE06-D3(BJ)": 5.47}, "positions_Å": "Ga1 8.04 7.88 7.81; F2 8.33 9.58 7.79; F3 7.04 7.33 6.52; I4 8.97 6.40 9.48"}, {"state": "GaF₃", "formula": "GaF₃", "bonded_neighbours_Å": {"Ga1": "F4 1.72, F2 1.72, F3 1.72"}, "bader_charges_e": {"Ga1": 2.07, "F4": -0.69}}, {"state": "(GaF₂I)₂", "formula": "Ga₂I₂F₄", "bonded_neighbours_Å": {"Ga1": "F3 1.73, F7 1.91, F2 1.91, I4 2.42", "Ga5": "F6 1.73, F2 1.91, F7 1.91, I8 2.42"}, "bader_charges_e": {"Ga1": 1.76, "Ga5": 1.76, "F7": -0.74, "I8": -0.31}}, {"state": "SiI₄", "formula": "SiI₄", "bonded_neighbours_Å": {"Si1": "I5 2.44, I3 2.44, I2 2.44, I4 2.44"}, "bader_charges_e": {"Si1": 2.04, "I5": -0.51}}, {"state": "SiFI₃", "formula": "SiI₃F", "bonded_neighbours_Å": {"Si1": "F2 1.58, I5 2.42, I3 2.42, I4 2.42"}, "bader_charges_e": {"Si1": 2.5, "F2": -0.87, "I5": -0.54}}]}, "run_times": ["r²SCAN+rVV10 relaxation in our DFT code, with the learned potential PET-MAD choosing the steps, 11 runs (192 to 196 atoms): 89 to 619 s each on 16 vCPUs (AMD EPYC, Intel Xeon).", "r²SCAN+rVV10 single point in our DFT code, with a search for lower electronic states, 11 runs (192 to 196 atoms): 132 to 470 s each on 16 vCPUs (AMD EPYC, AMD EPYC 9755, Intel Xeon).", "search for low forms with the learned potential PET-MAD and D3(BJ), 6 runs (192 to 196 atoms): 1,784 to 5,739 s each on 16 vCPUs (AMD EPYC, Intel Xeon).", "rev-vdW-DF2 single point in our DFT code, with a search for lower electronic states, 4 runs (192 to 196 atoms): 103 to 200 s each on 16 vCPUs (AMD EPYC, Intel Xeon).", "RPBE single point in our DFT code, with a search for lower electronic states, 4 runs (192 to 196 atoms): 83 to 146 s each on 16 vCPUs (AMD EPYC, Intel Xeon).", "HSE06-D3(BJ) single point in our DFT code, with a search for lower electronic states, 4 runs (192 to 196 atoms): 747 to 970 s each on 16 vCPUs (AMD EPYC, Intel Xeon).", "a run of our DFT code that needed more memory, 4 runs (192 to 196 atoms): 757 to 2,303 s each on 16 vCPUs (AMD EPYC, Intel Xeon).", "ωB97M-V single point in our DFT code, with a search for lower electronic states, 3 runs (192 to 196 atoms): 1,040 to 5,273 s each on 32 vCPUs (AMD EPYC, Intel Xeon).", "ωB97M-V single point in our DFT code, with a search for lower electronic states (196 atoms): 74 s on one H100.", "search for a molecule's low forms with the learned potential OrbMol-v2, 7 runs (2 to 7 atoms): 9 to 18 s each on 8 vCPUs (AMD EPYC, Intel Xeon).", "r²SCAN+rVV10 relaxation of a molecule in our DFT code, with the learned potential OrbMol-v2 choosing the steps, 7 runs (2 to 8 atoms): 12 to 25 s each on 16 vCPUs (AMD EPYC, Intel Xeon).", "r²SCAN+rVV10 single point of a molecule in our DFT code, with a search for lower electronic states, 6 runs (2 to 5 atoms): 29 to 108 s each on 8 vCPUs (AMD EPYC, Intel Xeon).", "rev-vdW-DF2 single point of a molecule in our DFT code, with a search for lower electronic states, 6 runs (2 to 5 atoms): 18 to 84 s each on 8 vCPUs (AMD EPYC, Intel Xeon).", "RPBE single point of a molecule in our DFT code, with a search for lower electronic states, 6 runs (2 to 5 atoms): 9 to 66 s each on 8 vCPUs (AMD EPYC, Intel Xeon).", "HSE06-D3(BJ) single point of a molecule in our DFT code, with a search for lower electronic states, 3 runs (2 to 4 atoms): 19 to 23 s each on 8 vCPUs (AMD EPYC).", "ωB97M-V single point of a molecule in our DFT code, with a search for lower electronic states, 3 runs (2 to 4 atoms): 61 to 90 s each on 8 vCPUs (AMD EPYC).", "HSE06-D3(BJ) single point of a molecule in our DFT code, with a search for lower electronic states, 2 runs (4 to 8 atoms): 34 to 63 s each on 16 vCPUs (AMD EPYC, Intel Xeon).", "ωB97M-V single point of a molecule in our DFT code, with a search for lower electronic states, 2 runs (4 to 8 atoms): 89 to 97 s each on 16 vCPUs (AMD EPYC, Intel Xeon).", "r²SCAN+rVV10 single point of a molecule in our DFT code, with a search for lower electronic states (8 atoms): 57 s on 16 vCPUs (Intel Xeon).", "rev-vdW-DF2 single point of a molecule in our DFT code, with a search for lower electronic states (8 atoms): 28 s on 16 vCPUs (Intel Xeon).", "RPBE single point of a molecule in our DFT code, with a search for lower electronic states (8 atoms): 55 s on 16 vCPUs (Intel Xeon).", "HSE06-D3(BJ) single point of a molecule in our DFT code, with a search for lower electronic states, 2 runs (5 atoms): 11 to 17 s each on one H200.", "ωB97M-V single point of a molecule in our DFT code, with a search for lower electronic states, 2 runs (5 atoms): 18 to 20 s each on one H200.", "r²SCAN+rVV10 single point of the bulk crystal in our DFT code, with a search for lower electronic states (8 atoms): 5 s on 16 vCPUs (AMD EPYC).", "rev-vdW-DF2 single point of the bulk crystal in our DFT code, with a search for lower electronic states (8 atoms): 5 s on 16 vCPUs (AMD EPYC).", "RPBE single point of the bulk crystal in our DFT code, with a search for lower electronic states (8 atoms): 4 s on 16 vCPUs (AMD EPYC).", "HSE06-D3(BJ) single point of the bulk crystal in our DFT code, with a search for lower electronic states (8 atoms): 56 s on 16 vCPUs (AMD EPYC).", "ωB97M-V single point of the bulk crystal in our DFT code, with a search for lower electronic states (8 atoms): 18 s on one H200."]}